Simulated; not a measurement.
{"formula": "Li2TlBi", "space_group": "Fm-3m", "property": "spin–orbit splittings at the band edges", "method": {"name": "r²SCAN with spin–orbit coupling", "program": "dft", "known_error": "In our tests on 11 semiconductors with no atom heavier than tellurium, r²SCAN's split-off energies were typically 5% under the measured ones (in Carrier and Wei, arXiv:cond-mat/0403409), while its gaps are usually too narrow, and its spin splittings have had only one test against measurement (Sakano et al., arXiv:1205.3005)."}, "notes": ["The bands, and so the gap, were made self-consistent with spin–orbit coupling, with no atom moved.", "The crystal has an inversion, which with time reversal keeps every level twofold, so no band's spins are split.", "Coordinates of k are in the reciprocal axes of the conventional cell.", "The remaining notes are on the crystal's structure and ground state.", "The ground state's two gaps alone don't show whether spin–orbit coupling has inverted the bands.", "Without spin–orbit coupling, the gap in r²SCAN of a compound of Pb, Bi or Po can be far wider than the real one, as it is in PbTe and Bi₂Te₃."], "caution": "Some of these results are doubtful; see the notes after them.", "structure": {"cell": {"a": 7.154}, "sites": [["Li", "8c", 0.25, 0.25, 0.25], ["Tl", "4a", 0, 0, 0], ["Bi", "4b", 0.5, 0.5, 0.5]], "relaxed_in": "r²SCAN", "starting_structure": "a calculated one from the Materials Project"}, "values": {"r²SCAN_gap_without_the_coupling_eV": 0.12, "r²SCAN_gap_with_the_coupling_eV": 0.14, "valence_top_at": "near k = (0.4, 0.4, 0)", "conduction_bottom_at": "near k = (0.47, 0.47, 0.37)", "valence_spin_splitting_meV": 0, "valence_spin_splitting_coefficient_α_eV_Å": 0, "conduction_spin_splitting_meV": 0, "conduction_spin_splitting_coefficient_α_eV_Å": 0}, "ground_state": {"method": "r²SCAN", "program": "dft", "energy_above_hull_meV_per_atom": 12, "magnetic_order": "none"}, "notes_on_the_results": {"notes": ["In so narrow a gap the coupling may have inverted the bands, which this calculation doesn't check.", "Without the coupling, neither edge is a threefold level that lies clear of the other bands, so no split-off energy is given."]}, "run_times": {"this_property": ["r²SCAN+SOC single point with band energies (4 atoms, 6×6×6 k-mesh, with a search for the band edges over many further k-points): 6 s on 16 vCPUs (Intel Xeon)."]}}